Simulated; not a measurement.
{"material": "Fm-3m TiN(100) on Cmcm Fe₃Al₂Si₄(001)", "family": "joints between two conductors", "design": {"substrate": "Fe3Al2Si4", "film": "TiN", "fit": 1}, "method": "One abrupt interface between two stoichiometric slabs in vacuum, at 0 K, with the film strained to the substrate. Indices are on the axes of each space group's standard setting. Each crystal was relaxed beforehand in r²SCAN+rVV10 in VASP. The learned potential PET-MAD ranked its faces and endings, and with D3 chose the arrangement, and but for magnetic metals and some other magnets set the film's thinning and inner displacements and each slab's far face, which DFT holds as they are. r²SCAN+rVV10 in our DFT code (PAW, 480 eV, dipole correction) relaxed up to 6 Å on each side of the interface, and the same atoms of each slab alone, for up to three pairs of endings. The values are those of the pair with the highest work of separation less the cost of its two cuts, which is the potential's less what the bare slabs gain in DFT.", "check_against_measurements": {"summary": "The works were compared with published values for 30 pairs. The 6 pairs of solid elements, whose values rest on estimated surface energies, were 0.27 J/m² off (root mean square), but the 24 of a metal on a carbide, nitride or boride, mostly measured as liquid drops and then raised by 28% (the median by which the solid metals' calculated surface energies exceed their liquids' measured surface tensions), were 1.3 J/m² too high on average, and their differences hardly beat predicting none (1.15 against 1.26 J/m²). The work functions of 41 faces, nearly all of elements, were 0.31 eV off, and 0.11 eV too low on average. Works between other compounds, and the distance, are unchecked. About a fifth of the library was added after this comparison: most of its magnets, ordered alloys and semimetals, every crystal of over 24 atoms, and those with Pr, Nd or a noble gas.", "properties": {"work of separation": {"bar": "missed, with an error in a change of 1.18 J/m², against a bar of 0.45 and 1.44 for predicting no change", "least_change_taken_as_resolved": "1.45 J/m²"}, "contact potential": {"bar": "missed, with an error in a change of 0.41 eV, against a bar of 0.30 and 0.82 for predicting no change", "least_change_taken_as_resolved": "0.45 eV"}}}, "warnings": ["Nothing tests how far the two crystals would react in time, or whether this interface could be grown. Other faces, endings or oxygen contents can give very different values."], "substrate": {"formula": "Fe3Al2Si4", "space_group": "Cmcm", "lattice_lengths_A": [3.621, 12.104, 9.961], "face": "(001)", "cells_in_the_ending": 1, "outer_planes_before_relaxing": "FeAl, FeSi₂ at 1.4 Å, FeAl at 2.7 Å", "on_the_relaxed_bare_face": "each element's outermost atom lies at a depth of 0.0 Å for Al, 0.3 Å for Fe and 1.1 Å for Si", "bare_work_function_eV": 4.01}, "film": {"formula": "TiN", "space_group": "Fm-3m", "lattice_lengths_A": [4.233, 4.233, 4.233], "face": "(100)", "cells_in_the_ending": 1, "outer_planes_before_relaxing": "TiN, TiN at 2.1 Å", "on_the_relaxed_bare_face": "each element's outermost atom lies at a depth of 0.0 Å for N and 0.2 Å for Ti", "note": "The lattice lengths are the unstrained crystal's, and the bare levels the strained film's.", "bare_work_function_eV": 2.83}, "fit": "12 cells of TiN(100) on 5 of Fe₃Al₂Si₄(001), with [05-1] along [510], in 109.6 Å² and 279 atoms; the film is strained by +1.1% and +0.8% in the plane and −0.1% along its normal", "values": {"work_of_separation_J_per_m2": 2.81, "shortest_distance_across_A": 1.89, "contact_potential_eV": -1.18}, "standard_errors": {}, "definitions": {"work_of_separation_J_per_m2": "The energy to part the interface into two relaxed slabs, with the film still strained.", "shortest_distance_across_A": "The shortest distance between an atom of the substrate and one of the film.", "contact_potential_eV": "The film's work function less the substrate's, on the bare faces that join."}, "search": ["the learned potential PET-MAD, with D3's dispersion, relaxed 30 placings of 3 pairs of endings, and has a work of separation of 2.96 J/m² for this one", "Fe₃Al₂Si₄ ends, before relaxing and in one cell of its face, in FeAl, FeSi₂ at 1.4 Å, FeAl at 2.7 Å", "TiN ends, before relaxing and in one cell of its face, in TiN, TiN at 2.1 Å"], "other_endings": ["in the same DFT with Fe₃Al₂Si₄ ending in Si₂, FeAl at 1.3 Å, FeSi₂ at 2.6 Å, which ranks 1.13 J/m² behind: contact potential −1.78 eV and work of separation 1.68 J/m², with a bare work function of 4.61 eV for Fe₃Al₂Si₄ and N–Si nearest across (its joined cell's furthest atom, of Si, moved 0.61 Å)", "in the same DFT with Fe₃Al₂Si₄ ending in Si, FeAl at 1.0 Å, FeSi₂ at 2.4 Å (the cut goes through a plane of Si₂, and leaves it partly filled, with Si), which ranks 1.33 J/m² behind: contact potential −2.39 eV and work of separation 1.54 J/m², with a bare work function of 5.22 eV for Fe₃Al₂Si₄ and N–Si nearest across (its joined cell's furthest atom, of Si, moved 0.45 Å)"], "bonding": "shortest distance across 1.89 Å (N–Fe, the film's atom first); contacts within 1.17 times their covalent radii and 0.7 Å of both atoms' shortest: N–Fe 4.6 per nm² at 1.89–2.09 Å, N–Al 4.6 per nm² at 1.89–2.01 Å, Ti–Fe 9.1 per nm² at 2.50–3.40 Å, Ti–Al 3.7 per nm² at 2.59–2.70 Å, Ti–Si 3.7 per nm² at 3.10–3.12 Å", "structure": {"cell_A": [[-9.052, -6.052, 0.0], [9.052, -6.052, 0.0], [0.0, 0.0, 40.32]], "symbols": "Si Si Al Fe Fe Si Si Fe Al Si Si Al Fe Fe Si Si Fe Al Si Si Al Fe Fe Si Si Fe Al Si Si Al Fe Fe Si Si Fe Al Si Si Al Fe Fe Si Si Fe Al Si Si Al Fe Fe Si Si Fe Al Si Si Al Fe Fe Si Si Fe Al Si Si Al Fe Fe Si Si Fe Al Si Si Al Fe Fe Si Si Fe Al Si Si Al Fe Fe Si Si Fe Al Si Si Al Fe Fe Si Si Fe Al Si Si Al Fe Fe Si Si Fe Al Si Si Al Fe Fe Si Si Fe Al Si Si Al Fe Fe Si Si Fe Al Si Si Al Fe Fe Si Si Fe Al Ti N Ti N Ti N Ti N Ti N Ti N Ti N Ti N Ti N Ti N Ti N Ti N Ti N Ti N Ti N Ti N Ti N Ti N Ti N Ti N Ti N Ti N Ti N Ti N Ti N Ti N Ti N Ti N Ti N Ti N Ti N Ti N Ti N Ti N Ti N Ti N Ti N Ti N Ti N Ti N Ti N Ti N Ti N Ti N Ti N Ti N Ti N Ti N Ti N Ti N Ti N Ti N Ti N Ti N Ti N Ti N Ti N Ti N Ti N Ti N Ti N Ti N Ti N Ti N Ti N Ti N Ti N Ti N Ti N Ti N Ti N Ti N", "substrate_atoms": 135, "positions_from_the_learned_potential_A": [[5.43, -7.89, 7.15], [-1.81, -3.81, 7.16], [-3.62, -5.41, 8.0], [-1.81, -1.84, 8.36], [-1.81, -4.29, 9.55], [-3.62, -2.98, 9.56], [5.43, -6.62, 9.52], [-1.81, -1.82, 10.78], [-3.62, -5.37, 10.92], [-1.81, -3.89, 11.9], [5.43, -8.24, 12.15], [7.24, -6.75, 13.11], [-3.62, -4.24, 13.27], [5.43, -7.83, 14.51], [-1.81, -3.13, 14.51], [-1.81, -5.5, 14.51], [-3.6, -4.24, 15.73], [7.24, -6.75, 15.92], [5.42, -8.23, 16.88], [-1.77, -3.83, 17.11], [-3.52, -5.36, 18.01], [-1.8, -1.81, 18.24], [-1.66, -4.24, 19.38], [-3.6, -2.95, 19.52], [5.17, -6.65, 19.5], [-2.09, -1.75, 20.72], [-3.33, -5.24, 20.72], [-0.0, -1.84, 7.15], [1.81, -3.81, 7.16], [-0.0, -5.41, 8.0], [1.81, -1.84, 8.36], [1.81, -4.29, 9.55], [-0.0, -2.98, 9.56], [-0.0, -0.57, 9.52], [1.81, -1.82, 10.78], [-0.0, -5.37, 10.92], [1.81, -3.89, 11.9], [0.0, -2.19, 12.15], [-7.24, -6.75, 13.11], [-0.0, -4.24, 13.27], [-0.0, -1.78, 14.51], [1.81, -3.13, 14.51], [1.81, -5.5, 14.51], [-0.0, -4.23, 15.71], [-7.24, -6.75, 15.92], [0.0, -2.15, 16.89], [1.78, -3.83, 17.11], [-0.0, -5.39, 17.98], [1.81, -1.81, 18.24], [1.65, -4.24, 19.38], [0.01, -2.76, 19.94], [-0.01, -0.48, 19.81], [2.11, -1.76, 20.72], [-0.0, -5.27, 20.76], [1.81, -7.89, 7.15], [-5.43, -3.81, 7.16], [-7.24, -5.41, 8.0], [3.62, -7.89, 8.36], [-5.43, -4.29, 9.55], [1.81, -9.03, 9.56], [1.81, -6.62, 9.52], [3.62, -7.87, 10.78], [-7.24, -5.37, 10.92], [-5.43, -3.89, 11.9], [1.81, -8.24, 12.15], [3.62, -6.75, 13.11], [1.81, -10.29, 13.27], [1.81, -7.83, 14.51], [3.62, -9.18, 14.51], [-5.43, -5.5, 14.51], [1.8, -10.31, 15.73], [3.61, -6.78, 15.9], [1.79, -8.27, 16.85], [-5.43, -3.92, 17.1], [-7.24, -5.42, 18.11], [3.57, -7.89, 18.22], [-5.31, -4.3, 19.34], [1.82, -9.1, 19.57], [1.7, -6.69, 19.47], [3.37, -7.85, 20.72], [-6.8, -5.32, 20.78], [-5.43, -7.89, 7.15], [5.43, -3.81, 7.16], [3.62, -5.41, 8.0], [-3.62, -7.89, 8.36], [5.43, -4.29, 9.55], [3.62, -2.98, 9.56], [-5.43, -6.62, 9.52], [-3.62, -7.87, 10.78], [3.62, -5.37, 10.92], [5.43, -3.89, 11.9], [-5.43, -8.24, 12.15], [-3.62, -6.75, 13.11], [3.62, -4.24, 13.27], [-5.43, -7.83, 14.51], [-3.62, -9.18, 14.51], [5.43, -5.5, 14.51], [3.6, -4.24, 15.73], [-3.61, -6.78, 15.9], [-5.42, -8.23, 16.88], [5.43, -3.92, 17.1], [3.52, -5.36, 18.02], [-3.57, -7.89, 18.22], [5.31, -4.3, 19.34], [3.6, -2.95, 19.52], [-5.19, -6.65, 19.48], [-3.4, -7.86, 20.71], [3.31, -5.24, 20.72], [-1.81, -7.89, 7.15], [-0.0, -9.86, 7.16], [7.24, -5.41, 8.0], [-0.0, -7.89, 8.36], [-0.0, -10.35, 9.55], [-1.81, -9.03, 9.56], [-1.81, -6.62, 9.52], [-0.0, -7.87, 10.78], [7.24, -5.37, 10.92], [0.0, -9.94, 11.9], [-1.81, -8.24, 12.15], [0.0, -6.75, 13.11], [-1.81, -10.29, 13.27], [-1.81, -7.83, 14.51], [-0.0, -9.18, 14.51], [-0.0, -11.55, 14.51], [-1.8, -10.31, 15.72], [-0.0, -6.78, 15.87], [-1.79, -8.28, 16.84], [-0.0, -9.98, 17.17], [7.23, -5.42, 18.11], [-0.0, -7.9, 18.22], [-0.0, -10.36, 19.48], [-1.82, -9.09, 19.58], [-1.7, -6.69, 19.48], [0.0, -7.88, 20.71], [6.79, -5.32, 20.79], [-6.04, -5.09, 33.0], [-4.53, -6.6, 33.17], [-4.53, -6.6, 31.01], [-6.04, -5.08, 31.03], [-6.04, -5.08, 28.94], [-4.53, -6.6, 28.91], [-4.54, -6.59, 26.8], [-6.04, -5.08, 26.83], [-6.05, -5.06, 24.71], [-4.57, -6.6, 24.68], [-4.71, -6.65, 22.61], [-6.16, -5.07, 22.62], [-0.0, -11.14, 33.0], [-7.54, -6.6, 33.17], [-7.55, -6.6, 31.01], [-0.0, -11.14, 31.03], [-0.01, -11.13, 28.94], [-7.55, -6.6, 28.91], [-7.54, -6.59, 26.85], [-0.0, -11.13, 26.87], [-0.01, -11.1, 24.8], [-7.55, -6.61, 24.81], [-7.68, -6.64, 22.83], [-0.0, -11.14, 22.75], [6.03, -5.09, 33.0], [7.54, -6.6, 33.17], [7.54, -6.6, 31.01], [6.03, -5.08, 31.03], [6.03, -5.08, 28.94], [7.54, -6.6, 28.91], [7.53, -6.59, 26.85], [6.03, -5.08, 26.83], [6.04, -5.06, 24.71], [7.54, -6.61, 24.81], [7.67, -6.64, 22.83], [6.15, -5.07, 22.62], [-3.02, -2.06, 33.0], [-1.51, -3.57, 33.17], [-1.51, -3.57, 31.01], [-3.02, -2.06, 31.03], [-3.02, -2.06, 28.94], [-1.51, -3.57, 28.91], [-1.52, -3.6, 26.82], [-3.02, -2.07, 26.82], [-3.02, -2.1, 24.71], [-1.53, -3.6, 24.7], [-1.49, -3.53, 22.59], [-2.91, -2.07, 22.58], [3.02, -8.11, 33.0], [-4.53, -3.57, 33.17], [-4.53, -3.57, 31.01], [3.02, -8.11, 31.03], [3.01, -8.11, 28.94], [-4.53, -3.57, 28.91], [-4.53, -3.58, 26.8], [3.02, -8.11, 26.8], [3.04, -8.1, 24.66], [-4.54, -3.57, 24.66], [-4.57, -3.54, 22.58], [3.07, -8.09, 22.59], [-0.0, -8.11, 33.0], [1.51, -9.62, 33.17], [1.5, -9.62, 31.01], [-0.0, -8.11, 31.03], [-0.01, -8.11, 28.94], [1.51, -9.62, 28.91], [1.5, -9.61, 26.81], [-0.0, -8.1, 26.8], [-0.01, -8.08, 24.67], [1.5, -9.59, 24.69], [1.44, -9.57, 22.63], [-0.0, -8.07, 22.6], [-3.02, -8.11, 33.0], [-1.51, -9.62, 33.17], [-1.51, -9.62, 31.01], [-3.02, -8.11, 31.03], [-3.02, -8.11, 28.94], [-1.51, -9.62, 28.91], [-1.52, -9.61, 26.81], [-3.03, -8.11, 26.8], [-3.06, -8.1, 24.66], [-1.51, -9.59, 24.69], [-1.45, -9.57, 22.63], [-3.08, -8.09, 22.59], [3.02, -2.06, 33.0], [4.53, -3.57, 33.17], [4.52, -3.57, 31.01], [3.02, -2.06, 31.03], [3.01, -2.06, 28.94], [4.52, -3.57, 28.91], [4.52, -3.58, 26.8], [3.01, -2.07, 26.82], [3.01, -2.09, 24.71], [4.53, -3.57, 24.66], [4.56, -3.54, 22.57], [2.9, -2.07, 22.59], [3.02, -5.09, 33.0], [4.53, -6.6, 33.17], [4.52, -6.6, 31.01], [3.02, -5.08, 31.03], [3.01, -5.08, 28.94], [4.52, -6.6, 28.91], [4.52, -6.59, 26.8], [3.02, -5.09, 26.81], [3.05, -5.08, 24.67], [4.56, -6.6, 24.68], [4.7, -6.66, 22.61], [3.08, -5.06, 22.6], [-0.0, -5.09, 33.0], [1.51, -6.6, 33.17], [1.5, -6.6, 31.01], [-0.0, -5.08, 31.03], [-0.01, -5.08, 28.94], [1.51, -6.6, 28.91], [1.51, -6.59, 26.8], [-0.0, -5.1, 26.82], [-0.01, -5.09, 24.7], [1.53, -6.6, 24.67], [1.58, -6.64, 22.59], [-0.0, -5.09, 22.63], [-3.02, -5.09, 33.0], [-1.51, -6.6, 33.17], [-1.51, -6.6, 31.01], [-3.02, -5.08, 31.03], [-3.02, -5.08, 28.94], [-1.51, -6.6, 28.91], [-1.52, -6.59, 26.8], [-3.03, -5.09, 26.81], [-3.06, -5.08, 24.67], [-1.54, -6.59, 24.67], [-1.59, -6.64, 22.59], [-3.09, -5.06, 22.59], [-0.0, -2.06, 33.0], [1.51, -3.57, 33.17], [1.5, -3.57, 31.01], [-0.0, -2.06, 31.03], [-0.01, -2.06, 28.94], [1.51, -3.57, 28.91], [1.51, -3.6, 26.82], [-0.0, -2.07, 26.88], [-0.01, -2.12, 24.83], [1.52, -3.6, 24.7], [1.47, -3.53, 22.6], [-0.0, -2.09, 22.83]], "relaxed_positions_A": [[5.43, -7.89, 7.15], [-1.81, -3.81, 7.16], [-3.62, -5.41, 8.0], [-1.81, -1.84, 8.36], [-1.81, -4.29, 9.55], [-3.62, -2.98, 9.56], [5.43, -6.62, 9.52], [-1.81, -1.82, 10.78], [-3.62, -5.37, 10.92], [-1.81, -3.89, 11.9], [5.43, -8.24, 12.15], [7.24, -6.75, 13.11], [-3.62, -4.24, 13.27], [5.43, -7.83, 14.51], [-1.81, -3.13, 14.51], [-1.81, -5.5, 14.51], [-3.61, -4.22, 15.73], [7.24, -6.74, 15.93], [5.42, -8.24, 16.9], [-1.79, -3.82, 17.15], [-3.55, -5.35, 18.05], [-1.81, -1.8, 18.26], [-1.69, -4.23, 19.42], [-3.62, -2.93, 19.57], [5.23, -6.61, 19.52], [-2.07, -1.74, 20.74], [-3.38, -5.24, 20.74], [-0.0, -1.84, 7.15], [1.81, -3.81, 7.16], [-0.0, -5.41, 8.0], [1.81, -1.84, 8.36], [1.81, -4.29, 9.55], [0.0, -2.98, 9.56], [-0.0, -0.57, 9.52], [1.81, -1.82, 10.78], [-0.0, -5.37, 10.92], [1.81, -3.89, 11.9], [0.0, -2.19, 12.15], [-7.24, -6.75, 13.11], [0.0, -4.24, 13.27], [0.0, -1.78, 14.51], [1.81, -3.13, 14.51], [1.81, -5.5, 14.51], [-0.0, -4.22, 15.72], [-7.24, -6.74, 15.93], [-0.0, -2.17, 16.91], [1.79, -3.82, 17.15], [-0.0, -5.37, 18.03], [1.81, -1.8, 18.26], [1.69, -4.23, 19.42], [-0.0, -2.76, 19.84], [-0.0, -0.46, 19.86], [2.08, -1.75, 20.74], [-0.0, -5.27, 20.77], [1.81, -7.89, 7.15], [-5.43, -3.81, 7.16], [-7.24, -5.41, 8.0], [3.62, -7.89, 8.36], [-5.43, -4.29, 9.55], [1.81, -9.03, 9.56], [1.81, -6.62, 9.52], [3.62, -7.87, 10.78], [-7.24, -5.37, 10.92], [-5.43, -3.89, 11.9], [1.81, -8.24, 12.15], [3.62, -6.75, 13.11], [1.81, -10.29, 13.27], [1.81, -7.83, 14.51], [3.62, -9.18, 14.51], [-5.43, -5.5, 14.51], [1.8, -10.29, 15.72], [3.61, -6.76, 15.91], [1.8, -8.27, 16.87], [-5.43, -3.89, 17.14], [-7.24, -5.39, 18.12], [3.58, -7.87, 18.25], [-5.33, -4.27, 19.38], [1.81, -9.06, 19.63], [1.72, -6.66, 19.51], [3.44, -7.83, 20.74], [-6.88, -5.3, 20.79], [-5.43, -7.89, 7.15], [5.43, -3.81, 7.16], [3.62, -5.41, 8.0], [-3.62, -7.89, 8.36], [5.43, -4.29, 9.55], [3.62, -2.98, 9.56], [-5.43, -6.62, 9.52], [-3.62, -7.87, 10.78], [3.62, -5.37, 10.92], [5.43, -3.89, 11.9], [-5.43, -8.24, 12.15], [-3.62, -6.75, 13.11], [3.62, -4.24, 13.27], [-5.43, -7.83, 14.51], [-3.62, -9.18, 14.51], [5.43, -5.5, 14.51], [3.61, -4.22, 15.73], [-3.61, -6.76, 15.91], [-5.43, -8.24, 16.9], [5.43, -3.89, 17.14], [3.54, -5.35, 18.05], [-3.58, -7.87, 18.25], [5.33, -4.27, 19.38], [3.62, -2.93, 19.57], [-5.24, -6.61, 19.52], [-3.45, -7.83, 20.74], [3.37, -5.24, 20.74], [-1.81, -7.89, 7.15], [-0.0, -9.86, 7.16], [7.24, -5.41, 8.0], [-0.0, -7.89, 8.36], [-0.0, -10.35, 9.55], [-1.81, -9.03, 9.56], [-1.81, -6.62, 9.52], [-0.0, -7.87, 10.78], [7.24, -5.37, 10.92], [0.0, -9.94, 11.9], [-1.81, -8.24, 12.15], [0.0, -6.75, 13.11], [-1.81, -10.29, 13.27], [-1.81, -7.83, 14.51], [0.0, -9.18, 14.51], [0.0, -11.55, 14.51], [-1.8, -10.29, 15.72], [-0.0, -6.76, 15.9], [-1.8, -8.27, 16.87], [-0.0, -9.95, 17.18], [7.24, -5.39, 18.12], [-0.0, -7.89, 18.26], [-0.0, -10.33, 19.48], [-1.82, -9.06, 19.63], [-1.73, -6.66, 19.51], [0.0, -7.86, 20.75], [6.88, -5.3, 20.79], [-6.04, -5.09, 33.02], [-4.52, -6.6, 33.2], [-4.53, -6.6, 31.03], [-6.04, -5.09, 31.05], [-6.04, -5.09, 28.96], [-4.53, -6.6, 28.93], [-4.53, -6.59, 26.84], [-6.04, -5.09, 26.86], [-6.06, -5.05, 24.75], [-4.56, -6.6, 24.71], [-4.7, -6.67, 22.66], [-6.14, -5.08, 22.64], [-0.0, -11.14, 33.02], [-7.54, -6.6, 33.2], [-7.55, -6.6, 31.03], [-0.0, -11.14, 31.05], [-0.0, -11.14, 28.96], [-7.54, -6.6, 28.93], [-7.54, -6.59, 26.86], [-0.0, -11.14, 26.89], [-0.0, -11.09, 24.82], [-7.55, -6.62, 24.83], [-7.66, -6.65, 22.85], [-0.0, -11.16, 22.76], [6.03, -5.09, 33.02], [7.54, -6.6, 33.2], [7.54, -6.6, 31.03], [6.03, -5.09, 31.05], [6.03, -5.09, 28.96], [7.54, -6.6, 28.93], [7.54, -6.59, 26.86], [6.03, -5.09, 26.86], [6.05, -5.04, 24.75], [7.54, -6.62, 24.83], [7.66, -6.65, 22.85], [6.13, -5.08, 22.64], [-3.02, -2.07, 33.02], [-1.51, -3.58, 33.2], [-1.51, -3.58, 31.03], [-3.02, -2.07, 31.05], [-3.02, -2.06, 28.96], [-1.51, -3.58, 28.93], [-1.52, -3.61, 26.85], [-3.02, -2.07, 26.85], [-3.01, -2.11, 24.77], [-1.52, -3.6, 24.72], [-1.5, -3.51, 22.6], [-2.93, -2.07, 22.61], [3.02, -8.12, 33.02], [-4.52, -3.58, 33.2], [-4.53, -3.58, 31.03], [3.02, -8.12, 31.05], [3.01, -8.12, 28.96], [-4.53, -3.58, 28.93], [-4.54, -3.6, 26.83], [3.02, -8.11, 26.83], [3.04, -8.11, 24.71], [-4.54, -3.58, 24.69], [-4.58, -3.54, 22.62], [3.06, -8.1, 22.62], [-0.0, -8.12, 33.02], [1.51, -9.63, 33.2], [1.51, -9.63, 31.03], [-0.0, -8.12, 31.05], [-0.0, -8.12, 28.96], [1.51, -9.63, 28.93], [1.5, -9.63, 26.84], [-0.0, -8.1, 26.83], [-0.0, -8.1, 24.71], [1.5, -9.6, 24.73], [1.44, -9.58, 22.68], [-0.0, -8.08, 22.63], [-3.02, -8.12, 33.02], [-1.51, -9.63, 33.2], [-1.51, -9.63, 31.03], [-3.02, -8.12, 31.05], [-3.02, -8.12, 28.96], [-1.51, -9.63, 28.93], [-1.51, -9.63, 26.84], [-3.03, -8.11, 26.83], [-3.05, -8.11, 24.71], [-1.51, -9.6, 24.73], [-1.44, -9.58, 22.68], [-3.06, -8.1, 22.62], [3.02, -2.07, 33.02], [4.53, -3.58, 33.2], [4.52, -3.58, 31.03], [3.02, -2.07, 31.05], [3.01, -2.06, 28.96], [4.52, -3.58, 28.93], [4.53, -3.6, 26.83], [3.01, -2.07, 26.85], [3.01, -2.11, 24.77], [4.53, -3.58, 24.69], [4.58, -3.53, 22.62], [2.92, -2.07, 22.61], [3.02, -5.09, 33.02], [4.53, -6.6, 33.2], [4.52, -6.6, 31.03], [3.02, -5.09, 31.05], [3.01, -5.09, 28.96], [4.52, -6.6, 28.93], [4.53, -6.59, 26.84], [3.02, -5.1, 26.84], [3.04, -5.07, 24.71], [4.56, -6.6, 24.71], [4.7, -6.67, 22.66], [3.08, -5.06, 22.62], [-0.0, -5.09, 33.02], [1.51, -6.6, 33.2], [1.51, -6.6, 31.03], [-0.0, -5.09, 31.05], [-0.0, -5.09, 28.96], [1.51, -6.6, 28.93], [1.51, -6.59, 26.83], [-0.0, -5.1, 26.84], [-0.0, -5.07, 24.72], [1.52, -6.6, 24.69], [1.58, -6.66, 22.61], [-0.0, -5.08, 22.65], [-3.02, -5.09, 33.02], [-1.51, -6.6, 33.2], [-1.51, -6.6, 31.03], [-3.02, -5.09, 31.05], [-3.02, -5.09, 28.96], [-1.51, -6.6, 28.93], [-1.52, -6.59, 26.83], [-3.03, -5.1, 26.84], [-3.05, -5.07, 24.71], [-1.53, -6.6, 24.69], [-1.58, -6.66, 22.61], [-3.09, -5.06, 22.62], [-0.0, -2.07, 33.02], [1.51, -3.58, 33.2], [1.51, -3.58, 31.03], [-0.0, -2.07, 31.05], [-0.0, -2.06, 28.96], [1.51, -3.58, 28.93], [1.51, -3.61, 26.85], [-0.0, -2.08, 26.9], [-0.0, -2.14, 24.84], [1.52, -3.6, 24.72], [1.49, -3.51, 22.6], [-0.0, -2.09, 22.82]], "largest_force_eV_per_A": 0.07}, "run_times": ["structure search with the learned potential PET-MAD and D3 (279 atoms): 612 s on 16 vCPUs (AMD EPYC).", "r²SCAN+rVV10 relaxation of a slab in our DFT code, 7 runs (135 to 279 atoms): 92 to 986 s each on 16 vCPUs (AMD EPYC, Intel Xeon).", "r²SCAN+rVV10 single point of a slab in our DFT code, 3 runs (279 atoms): 386 to 670 s each on 60 vCPUs (AMD EPYC, Intel Xeon).", "r²SCAN+rVV10 single point of a slab in our DFT code, 4 runs (135 to 144 atoms): 71 to 218 s each on 16 vCPUs (AMD EPYC, Intel Xeon)."]}